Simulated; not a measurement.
{"material": "amorphous MgO on monolayer WSe₂", "family": "amorphous insulators on monolayer channels", "design": {"channel": "WSe2", "host": "Mg", "guest": "Mg", "share": 0.2, "nitrogen": 0}, "what": "one periodic stack of amorphous MgO and monolayer WSe₂, with two interfaces", "formula": "Mg78W12H8O82Se24", "method": "A stack is periodic, with one perfect trigonal prismatic sheet of 12 formula units between the two faces of a film of the insulator. The film was melted and quenched alone by the learned potential PET-MAD, with every mass set to 25 u, and four hydrogens on each face, which extra anions balance (two H₂O in an oxide). Restraints kept it within 21 Å, the anions apart, and each hydrogen on an anion near its face. That potential, with D3's dispersion, laid the sheet on the film and set the stack's height. Then r²SCAN+rVV10 relaxed its atoms for up to about eight steps at Γ, and r²SCAN at one other k-point lined up the sheet and the film's middle by the potentials at their atoms. The insulator's edges are medians over 6 cells of the glass alone, which PET-MAD quenched and r²SCAN relaxed. They are from PBE0 with 1/ε∞ of exact exchange, in one snapshot of PET-MAD's zero-point and 300 K vibrations. The sheet is cut from the 2H crystal, as r²SCAN+rVV10 relaxes that. Its edges are the free sheet's in HSE06, each moved as spin–orbit coupling moves r²SCAN's. The code is our DFT code, but for the crystal, the spin–orbit shifts and the glass's ε∞, which are VASP's.", "check_against_measurements": {"summary": "This method failed its check, against 20 barriers for holes by photoemission on MoS₂ and WS₂ of one or more layers. A change of insulator was 1.31 eV off (root mean square), where 0.5 was allowed and predicting no change gives 1.28. The values were 1.0 eV off, and the worst, one each of TiO₂ and ZnO, 2.5 eV. Three changes of channel on silica were 0.95 eV off, against 0.57. Six conduction edges by internal photoemission were from 0.4 eV too low to 1.4 eV too high. These figures are from before hydrogen was tethered to the anions in the melt. The channel's gap, which the barrier for electrons subtracts, is unchecked, as are the density, the permittivity and the bonds.", "properties": {}}, "caveats": ["The barriers rest on the dipoles of the film's faces, which the potential and the assumed amount of hydrogen set, and the standard errors leave that out. The potential feels no long-range field, and nothing keeps a film unpolarised. So a stack's barriers are for the film's middle, between faces whose own can differ by 2 eV. An insulator that is grown on a sheet may meet it quite differently, and its screening of the sheet's gap isn't included.", "A stack has a gap if r²SCAN gives it over 0.3 eV at its one k-point. The others are averaged in, and the mean is unsound if they are the majority.", "By our own rule, a cell is partly crystallised if its cations' strongest Bragg peak is over half a perfect crystal's. Glassy ones have 0.15 to 0.4 of it, and some lie between.", "The hybrid's gaps of these glasses can miss those of real films by about 2 eV either way. Silica's is 9.9 eV against a measured 8.9 (Afanas'ev and Stesmans, 2000).", "The quick quench leaves defects in some films, such as molecules of water, or silicon with under four anions."], "this_stack": {"electron_barrier_ev": 1.863, "hole_barrier_ev": 2.035, "r2scan_gap_at_one_k_point_ev": 1.869}, "mean_of_all_stacks": {"electron_barrier_ev": 2.103, "hole_barrier_ev": 1.795, "percent_with_a_gap": 100.0}, "partly_crystallised": false, "strongest_bragg_peak_of_the_cations": 0.158, "closest_pair_across_without_hydrogen": {"atoms": "Se–O", "angstrom": 2.88}, "hydrogens_on_no_anion": 0, "oxygens_with_two_or_more_hydrogens": 0, "quench_ps": 15.0, "structure_from_learned_potential": {"lattice_angstrom": [[11.424, 0.0, 0.0], [-5.712, 9.894, 0.0], [0.0, 0.0, 26.696]], "sites_fractional": [["W", 0.1689, 0.6857, 0.0531], ["Se", 0.8352, 0.3513, 0.9911], ["Se", 0.8353, 0.3529, 0.1156], ["W", 0.3352, 0.0185, 0.0532], ["Se", 0.0025, 0.6855, 0.9906], ["Se", 0.002, 0.6854, 0.1154], ["W", 0.1716, 0.1855, 0.0535], ["Se", 0.8356, 0.8526, 0.9911], ["Se", 0.8362, 0.8519, 0.1158], ["W", 0.3352, 0.5202, 0.0526], ["Se", 0.0053, 0.1878, 0.9934], ["Se", 0.0035, 0.1859, 0.1146], ["W", 0.5025, 0.8529, 0.0535], ["Se", 0.1684, 0.5193, 0.9904], ["Se", 0.1695, 0.5199, 0.1158], ["W", 0.5017, 0.3518, 0.0532], ["Se", 0.1694, 0.0188, 0.9906], ["Se", 0.1692, 0.0184, 0.1158], ["W", 0.6689, 0.6861, 0.0536], ["Se", 0.3356, 0.352, 0.9908], ["Se", 0.3358, 0.3549, 0.1144], ["W", 0.8349, 0.0179, 0.0538], ["Se", 0.5032, 0.6869, 0.9913], ["Se", 0.5015, 0.6855, 0.1157], ["W", 0.6687, 0.1856, 0.0538], ["Se", 0.3364, 0.8524, 0.9908], ["Se", 0.3351, 0.852, 0.1157], ["W", 0.8356, 0.519, 0.0531], ["Se", 0.5026, 0.1849, 0.991], ["Se", 0.5012, 0.1854, 0.1157], ["W", 0.0026, 0.8522, 0.053], ["Se", 0.6676, 0.5192, 0.9913], ["Se", 0.6681, 0.5182, 0.1159], ["W", 0.003, 0.3549, 0.0536], ["Se", 0.6698, 0.0199, 0.9917], ["Se", 0.6689, 0.0189, 0.1161], ["O", 0.9554, 0.8813, 0.5489], ["Mg", 0.3872, 0.0064, 0.6139], ["O", 0.1745, 0.1322, 0.5825], ["O", 0.0651, 0.192, 0.4856], ["Mg", 0.9173, 0.7268, 0.5985], ["Mg", 0.3315, 0.1522, 0.2648], ["Mg", 0.3087, 0.0757, 0.8383], ["Mg", 0.5143, 0.4094, 0.2379], ["O", 0.3647, 0.0423, 0.5421], ["Mg", 0.188, 0.1104, 0.7568], ["Mg", 0.018, 0.2837, 0.5768], ["O", 0.6311, 0.4271, 0.6864], ["O", 0.1973, 0.367, 0.3779], ["Mg", 0.1766, 0.2233, 0.4234], ["O", 0.1174, 0.5364, 0.4686], ["O", 0.3083, 0.9038, 0.8403], ["Mg", 0.0663, 0.2264, 0.3312], ["Mg", 0.0346, 0.3373, 0.7629], ["O", 0.7075, 0.1984, 0.6926], ["O", 0.1487, 0.6169, 0.358], ["Mg", 0.6017, 0.2497, 0.8398], ["Mg", 0.8622, 0.0064, 0.7516], ["Mg", 0.5539, 0.4534, 0.8762], ["Mg", 0.3141, 0.323, 0.8249], ["O", 0.7867, 0.8686, 0.4585], ["O", 0.9017, 0.1054, 0.8911], ["Mg", 0.8121, 0.9189, 0.3863], ["O", 0.0055, 0.2225, 0.2282], ["O", 0.9421, 0.3007, 0.3265], ["O", 0.8565, 0.2556, 0.5267], ["O", 0.1297, 0.6089, 0.8238], ["Mg", 0.3196, 0.5445, 0.6137], ["O", 0.6231, 0.2118, 0.3683], ["Mg", 0.7287, 0.416, 0.4121], ["Mg", 0.7457, 0.0212, 0.848], ["O", 0.7288, 0.434, 0.8754], ["Mg", 0.6243, 0.2732, 0.6448], ["O", 0.3663, 0.4176, 0.6461], ["O", 0.1936, 0.8508, 0.6083], ["O", 0.9933, 0.0721, 0.377], ["Mg", 0.3785, 0.9033, 0.5054], ["O", 0.672, 0.3391, 0.577], ["O", 0.8734, 0.6078, 0.4357], ["O", 0.2092, 0.46, 0.2635], ["O", 0.2784, 0.1244, 0.3966], ["Mg", 0.3855, 0.5051, 0.4051], ["Mg", 0.4779, 0.7946, 0.3621], ["Mg", 0.912, 0.6826, 0.365], ["O", 0.7652, 0.7324, 0.367], ["O", 0.4496, 0.7433, 0.7924], ["O", 0.6118, 0.6674, 0.7214], ["Mg", 0.1698, 0.9655, 0.5555], ["O", 0.1766, 0.1633, 0.2937], ["Mg", 0.7228, 0.8047, 0.6662], ["O", 0.646, 0.592, 0.5001], ["Mg", 0.2446, 0.2906, 0.5285], ["O", 0.13, 0.7741, 0.727], ["O", 0.3417, 0.304, 0.7518], ["Mg", 0.4715, 0.891, 0.8396], ["O", 0.6082, 0.3092, 0.4701], ["Mg", 0.5331, 0.0357, 0.4015], ["Mg", 0.9705, 0.4545, 0.3719], ["O", 0.9574, 0.4367, 0.7324], ["O", 0.6172, 0.0848, 0.8261], ["Mg", 0.2316, 0.8053, 0.3246], ["Mg", 0.1983, 0.2873, 0.2369], ["O", 0.5601, 0.5801, 0.2618], ["Mg", 0.6998, 0.3345, 0.3052], ["O", 0.9812, 0.7703, 0.8532], ["O", 0.4082, 0.8714, 0.7004], ["O", 0.7515, 0.9798, 0.6926], ["O", 0.0931, 0.8447, 0.3582], ["O", 0.4292, 0.1662, 0.6533], ["Mg", 0.7874, 0.1752, 0.3682], ["O", 0.4304, 0.6101, 0.3422], ["Mg", 0.0146, 0.6401, 0.4831], ["Mg", 0.9957, 0.0083, 0.6139], ["Mg", 0.933, 0.0043, 0.5012], ["O", 0.8551, 0.6101, 0.7559], ["O", 0.2546, 0.54, 0.7269], ["Mg", 0.5581, 0.5474, 0.6577], ["Mg", 0.649, 0.5294, 0.7519], ["Mg", 0.5995, 0.5895, 0.3342], ["O", 0.5042, 0.7034, 0.6389], ["O", 0.3481, 0.2741, 0.2115], ["O", 0.812, 0.3562, 0.2449], ["O", 0.5119, 0.2937, 0.2934], ["O", 0.6477, 0.3158, 0.7721], ["Mg", 0.467, 0.2378, 0.7292], ["O", 0.1501, 0.1117, 0.8332], ["Mg", 0.0372, 0.2002, 0.8428], ["O", 0.8844, 0.1683, 0.7903], ["Mg", 0.5072, 0.4161, 0.472], ["O", 0.1969, 0.6096, 0.6344], ["Mg", 0.5928, 0.0001, 0.6787], ["Mg", 0.8751, 0.1836, 0.666], ["Mg", 0.4123, 0.6146, 0.266], ["Mg", 0.7172, 0.2191, 0.4754], ["O", 0.3486, 0.7346, 0.5421], ["O", 0.4016, 0.4888, 0.8721], ["O", 0.5628, 0.0085, 0.6059], ["Mg", 0.2259, 0.5107, 0.3336], ["Mg", 0.9888, 0.3665, 0.2574], ["O", 0.3599, 0.8825, 0.3839], ["Mg", 0.4363, 0.7064, 0.7154], ["O", 0.3947, 0.7796, 0.2879], ["Mg", 0.509, 0.8199, 0.5858], ["Mg", 0.1669, 0.6804, 0.5737], ["Mg", 0.8224, 0.6098, 0.8315], ["O", 0.8263, 0.4889, 0.3457], ["Mg", 0.2701, 0.5688, 0.8033], ["O", 0.6404, 0.5788, 0.8213], ["Mg", 0.8642, 0.4091, 0.5707], ["Mg", 0.0336, 0.6092, 0.7653], ["Mg", 0.1379, 0.7538, 0.8599], ["Mg", 0.2255, 0.9341, 0.4135], ["Mg", 0.0768, 0.4582, 0.6758], ["O", 0.4386, 0.3386, 0.5476], ["Mg", 0.2259, 0.7682, 0.6697], ["O", 0.3286, 0.404, 0.4672], ["Mg", 0.724, 0.1873, 0.7674], ["Mg", 0.972, 0.9209, 0.8257], ["Mg", 0.6315, 0.4841, 0.5602], ["O", 0.0068, 0.9632, 0.7519], ["Mg", 0.0054, 0.3339, 0.4716], ["O", 0.4418, 0.2611, 0.8573], ["O", 0.6616, 0.9676, 0.3792], ["Mg", 0.7338, 0.0704, 0.566], ["O", 0.5903, 0.88, 0.8879], ["Mg", 0.5127, 0.2207, 0.5326], ["O", 0.1944, 0.8166, 0.4713], ["O", 0.2791, 0.9569, 0.2719], ["Mg", 0.3062, 0.8941, 0.7598], ["Mg", 0.1197, 0.024, 0.3439], ["O", 0.2027, 0.426, 0.5569], ["O", 0.9384, 0.3556, 0.6245], ["O", 0.7084, 0.6441, 0.6028], ["O", 0.8974, 0.0996, 0.6001], ["Mg", 0.7858, 0.4228, 0.7218], ["O", 0.7864, 0.8941, 0.8115], ["Mg", 0.6059, 0.8641, 0.4688], ["Mg", 0.2931, 0.5606, 0.4996], ["O", 0.3345, 0.0718, 0.7639], ["Mg", 0.3481, 0.2555, 0.6153], ["O", 0.9704, 0.6074, 0.5562], ["Mg", 0.2641, 0.3795, 0.7085], ["Mg", 0.2413, 0.6957, 0.4245], ["Mg", 0.7322, 0.7579, 0.5407], ["O", 0.5668, 0.022, 0.4737], ["Mg", 0.4621, 0.2607, 0.3668], ["O", 0.5417, 0.4523, 0.3949], ["O", 0.1677, 0.3676, 0.8141], ["Mg", 0.7496, 0.6808, 0.4405], ["O", 0.422, 0.6993, 0.4386], ["O", 0.0634, 0.2703, 0.6974], ["O", 0.6647, 0.883, 0.5411], ["O", 0.9171, 0.8409, 0.6552], ["Mg", 0.6164, 0.7294, 0.7987], ["Mg", 0.9719, 0.7981, 0.7198], ["O", 0.8592, 0.31, 0.424], ["H", 0.7793, 0.3339, 0.2111], ["H", 0.2338, 0.9166, 0.2408], ["H", 0.4207, 0.8575, 0.267], ["H", 0.9372, 0.1377, 0.2146], ["H", 0.775, 0.4298, 0.9048], ["H", 0.9027, 0.063, 0.9217], ["H", 0.3398, 0.4776, 0.8984], ["H", 0.5827, 0.802, 0.9041]]}, "structure_after_r2scan": {"lattice_angstrom": [[11.424, 0.0, 0.0], [-5.712, 9.894, 0.0], [0.0, 0.0, 26.696]], "sites_fractional": [["W", 0.1737, 0.7746, 0.0595], ["Se", 0.8415, 0.4419, 0.9967], ["Se", 0.8405, 0.4417, 0.121], ["W", 0.34, 0.1086, 0.0596], ["Se", 0.0078, 0.7747, 0.9964], ["Se", 0.0069, 0.7745, 0.1219], ["W", 0.1732, 0.2734, 0.06], ["Se", 0.8383, 0.9384, 0.998], ["Se", 0.8409, 0.9417, 0.1218], ["W", 0.3398, 0.6078, 0.0604], ["Se", 0.0085, 0.2759, 0.9969], ["Se", 0.0066, 0.2769, 0.1213], ["W", 0.5079, 0.9413, 0.0596], ["Se", 0.1757, 0.6094, 0.9966], ["Se", 0.173, 0.6083, 0.1225], ["W", 0.5076, 0.4407, 0.0599], ["Se", 0.1738, 0.1082, 0.9965], ["Se", 0.1729, 0.1062, 0.1223], ["W", 0.6716, 0.7724, 0.0602], ["Se", 0.3396, 0.4408, 0.9981], ["Se", 0.3404, 0.4405, 0.1226], ["W", 0.8405, 0.1088, 0.0591], ["Se", 0.5053, 0.7727, 0.9979], ["Se", 0.5066, 0.7744, 0.123], ["W", 0.674, 0.2734, 0.0586], ["Se", 0.3412, 0.9418, 0.997], ["Se", 0.3405, 0.9417, 0.122], ["W", 0.8403, 0.6087, 0.059], ["Se", 0.5067, 0.2744, 0.9966], ["Se", 0.509, 0.274, 0.1218], ["W", 0.0078, 0.9409, 0.0592], ["Se", 0.6725, 0.6073, 0.9966], ["Se", 0.6744, 0.6071, 0.1225], ["W", 0.0087, 0.443, 0.0589], ["Se", 0.6737, 0.1062, 0.9959], ["Se", 0.6746, 0.1085, 0.1219], ["O", 0.9538, 0.8626, 0.5468], ["Mg", 0.3878, 0.9904, 0.6121], ["O", 0.173, 0.1134, 0.5817], ["O", 0.0606, 0.1686, 0.4835], ["Mg", 0.9129, 0.7071, 0.5965], ["Mg", 0.3237, 0.1242, 0.2609], ["Mg", 0.3133, 0.063, 0.8376], ["Mg", 0.5039, 0.3835, 0.236], ["O", 0.3622, 0.0209, 0.5399], ["Mg", 0.1903, 0.0958, 0.7562], ["Mg", 0.016, 0.2652, 0.5762], ["O", 0.632, 0.412, 0.6858], ["O", 0.1931, 0.3412, 0.3747], ["Mg", 0.1753, 0.2021, 0.422], ["O", 0.1126, 0.512, 0.4654], ["O", 0.3143, 0.8916, 0.8414], ["Mg", 0.0608, 0.1996, 0.3297], ["Mg", 0.0429, 0.3286, 0.7638], ["O", 0.707, 0.1856, 0.6929], ["O", 0.1438, 0.5918, 0.3544], ["Mg", 0.6073, 0.24, 0.8401], ["Mg", 0.8668, 0.9968, 0.7533], ["Mg", 0.5576, 0.4416, 0.8742], ["Mg", 0.3178, 0.3104, 0.8245], ["O", 0.7809, 0.8439, 0.4556], ["O", 0.9129, 0.1147, 0.8961], ["Mg", 0.8045, 0.893, 0.3832], ["O", 0.993, 0.181, 0.2279], ["O", 0.9382, 0.2755, 0.3245], ["O", 0.8535, 0.2342, 0.5254], ["O", 0.1316, 0.5956, 0.8221], ["Mg", 0.3212, 0.528, 0.6117], ["O", 0.6167, 0.1874, 0.3653], ["Mg", 0.7232, 0.3921, 0.4095], ["Mg", 0.7566, 0.0192, 0.8512], ["O", 0.73, 0.4252, 0.8772], ["Mg", 0.6239, 0.2582, 0.6437], ["O", 0.3682, 0.403, 0.6452], ["O", 0.1948, 0.8325, 0.6073], ["O", 0.9865, 0.0456, 0.375], ["Mg", 0.3739, 0.881, 0.5029], ["O", 0.6698, 0.3187, 0.5751], ["O", 0.8702, 0.5851, 0.4328], ["O", 0.1987, 0.4313, 0.2595], ["O", 0.2726, 0.0987, 0.3943], ["Mg", 0.3803, 0.4816, 0.4025], ["Mg", 0.4722, 0.7692, 0.359], ["Mg", 0.9074, 0.6583, 0.3617], ["O", 0.7595, 0.7073, 0.3637], ["O", 0.4572, 0.7331, 0.7943], ["O", 0.6153, 0.6552, 0.7213], ["Mg", 0.1689, 0.9471, 0.5548], ["O", 0.1723, 0.1367, 0.2914], ["Mg", 0.7236, 0.7944, 0.6669], ["O", 0.6403, 0.5706, 0.4971], ["Mg", 0.2414, 0.2696, 0.527], ["O", 0.1331, 0.7609, 0.7263], ["O", 0.3439, 0.2898, 0.7516], ["Mg", 0.4806, 0.8832, 0.8407], ["O", 0.6039, 0.2866, 0.468], ["Mg", 0.5273, 0.0103, 0.398], ["Mg", 0.9649, 0.4305, 0.3692], ["O", 0.9587, 0.4207, 0.732], ["O", 0.6249, 0.0771, 0.8273], ["Mg", 0.2277, 0.7805, 0.3205], ["Mg", 0.1889, 0.259, 0.2352], ["O", 0.554, 0.5566, 0.258], ["Mg", 0.691, 0.3081, 0.3028], ["O", 0.9841, 0.7557, 0.8541], ["O", 0.4105, 0.8547, 0.7009], ["O", 0.7517, 0.9672, 0.6954], ["O", 0.0892, 0.8201, 0.3543], ["O", 0.4287, 0.15, 0.6518], ["Mg", 0.7821, 0.1511, 0.3659], ["O", 0.4228, 0.5839, 0.3387], ["Mg", 0.0119, 0.6178, 0.4808], ["Mg", 0.993, 0.9897, 0.6118], ["Mg", 0.9305, 0.9799, 0.4966], ["O", 0.8583, 0.5969, 0.7552], ["O", 0.2582, 0.5252, 0.7283], ["Mg", 0.5615, 0.5338, 0.6559], ["Mg", 0.6525, 0.5165, 0.751], ["Mg", 0.5934, 0.565, 0.3311], ["O", 0.5083, 0.6888, 0.638], ["O", 0.3392, 0.2509, 0.2069], ["O", 0.7979, 0.3159, 0.2426], ["O", 0.5026, 0.2673, 0.2901], ["O", 0.6532, 0.3066, 0.7728], ["Mg", 0.47, 0.2241, 0.7287], ["O", 0.1523, 0.0968, 0.8334], ["Mg", 0.0429, 0.1895, 0.844], ["O", 0.8915, 0.1591, 0.7921], ["Mg", 0.5021, 0.3933, 0.4696], ["O", 0.1996, 0.5926, 0.6342], ["Mg", 0.5934, 0.9869, 0.679], ["Mg", 0.8761, 0.169, 0.6664], ["Mg", 0.4051, 0.5901, 0.2632], ["Mg", 0.7119, 0.195, 0.4738], ["O", 0.347, 0.7139, 0.5405], ["O", 0.4073, 0.4752, 0.8738], ["O", 0.5632, 0.9909, 0.6057], ["Mg", 0.2171, 0.4824, 0.3302], ["Mg", 0.9758, 0.3293, 0.2547], ["O", 0.3549, 0.8569, 0.3797], ["Mg", 0.4393, 0.6912, 0.7154], ["O", 0.3904, 0.7552, 0.2836], ["Mg", 0.5083, 0.8026, 0.5845], ["Mg", 0.1655, 0.6608, 0.5734], ["Mg", 0.8261, 0.5961, 0.8308], ["O", 0.8205, 0.4636, 0.3423], ["Mg", 0.2756, 0.5587, 0.8039], ["O", 0.6453, 0.5686, 0.8205], ["Mg", 0.8622, 0.3894, 0.5692], ["Mg", 0.0354, 0.5947, 0.7636], ["Mg", 0.1421, 0.7412, 0.8577], ["Mg", 0.2219, 0.9084, 0.41], ["Mg", 0.0774, 0.4409, 0.675], ["O", 0.4358, 0.3185, 0.5457], ["Mg", 0.229, 0.7526, 0.6691], ["O", 0.3229, 0.3786, 0.4645], ["Mg", 0.7312, 0.1779, 0.7678], ["Mg", 0.977, 0.9064, 0.8254], ["Mg", 0.6291, 0.4633, 0.5574], ["O", 0.0081, 0.9479, 0.7517], ["Mg", 0.9997, 0.31, 0.4694], ["O", 0.4455, 0.2482, 0.8571], ["O", 0.6564, 0.9435, 0.3751], ["Mg", 0.734, 0.0514, 0.5658], ["O", 0.6002, 0.882, 0.8928], ["Mg", 0.5091, 0.2001, 0.531], ["O", 0.1917, 0.7924, 0.4678], ["O", 0.2785, 0.9314, 0.2665], ["Mg", 0.3098, 0.8798, 0.7593], ["Mg", 0.1128, 0.9986, 0.3424], ["O", 0.201, 0.4062, 0.5555], ["O", 0.9382, 0.3396, 0.6238], ["O", 0.7075, 0.6226, 0.5997], ["O", 0.8948, 0.0823, 0.6016], ["Mg", 0.7872, 0.4072, 0.7204], ["O", 0.7926, 0.8866, 0.815], ["Mg", 0.6001, 0.8399, 0.4671], ["Mg", 0.2884, 0.5385, 0.4973], ["O", 0.3371, 0.0573, 0.7636], ["Mg", 0.3467, 0.2395, 0.6143], ["O", 0.9695, 0.5884, 0.5545], ["Mg", 0.2675, 0.3657, 0.7077], ["Mg", 0.2368, 0.6709, 0.4211], ["Mg", 0.7281, 0.7368, 0.5384], ["O", 0.5613, 0.9973, 0.4701], ["Mg", 0.4554, 0.2359, 0.3643], ["O", 0.5369, 0.428, 0.3917], ["O", 0.174, 0.3577, 0.8165], ["Mg", 0.745, 0.6569, 0.4376], ["O", 0.4174, 0.6743, 0.4355], ["O", 0.0656, 0.2562, 0.698], ["O", 0.6632, 0.8648, 0.5392], ["O", 0.9145, 0.823, 0.6537], ["Mg", 0.6247, 0.7205, 0.7975], ["Mg", 0.9742, 0.7842, 0.7181], ["O", 0.8528, 0.2854, 0.4217], ["H", 0.7553, 0.2823, 0.2107], ["H", 0.256, 0.8921, 0.2335], ["H", 0.4199, 0.8354, 0.2636], ["H", 0.9268, 0.0892, 0.2208], ["H", 0.7796, 0.4251, 0.9063], ["H", 0.9144, 0.0632, 0.9241], ["H", 0.3399, 0.459, 0.8985], ["H", 0.5967, 0.7989, 0.9016]]}, "definitions": "The barrier for holes is the channel's valence edge less the insulator's, and that for electrons is the insulator's conduction edge less the channel's. By our own rule, the glass's valence edge passes over one filled level for every 20 anions, which in oxides usually puts it 0.2 to 0.7 eV under the highest, and with nitrogen can put it further. Its conduction edge passes over up to as many empty levels that are spread over fewer than ten atoms.", "run_times": ["r²SCAN and HSE06 on the channel in our DFT code, 2 runs (3 to 12 atoms): 24 to 45 s each on 16 vCPUs (AMD EPYC, Intel Xeon).", "melt, quench and vibrations of the glass with PET-MAD, 6 runs (132 atoms): 2,167 to 2,276 s each on 4 vCPUs (AMD EPYC).", "r²SCAN relaxation of the glass in our DFT code, 6 runs (132 atoms): 111 to 925 s each on 16 vCPUs (AMD EPYC, Intel Xeon).", "levels of the glass in our DFT code, once with HSE06 and twice with dielectric-dependent PBE0, 6 runs (132 atoms): 323 to 548 s each on 16 vCPUs (AMD EPYC).", "melt and quench of the film with PET-MAD, 16 runs (168 atoms): 2,669 to 4,823 s each on 4 vCPUs (AMD EPYC).", "relaxation of the sheet on the film with PET-MAD and D3, 16 runs (204 atoms): 609 to 923 s each on 4 vCPUs (AMD EPYC).", "r²SCAN+rVV10 relaxation of the stack in our DFT code, 16 runs (204 atoms): 79 to 272 s each on 16 vCPUs (AMD EPYC, Intel Xeon)."]}